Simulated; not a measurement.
{"property": "core-level binding energies and their shifts (XPS)", "surface": "hydroxylated monoclinic HfO₂(001), with 7.6 bridging OH per nm²", "species": "What this step leaves on the surface.", "step": "First ligand exchange, on hydroxylated monoclinic HfO₂(001), with 7.6 bridging OH per nm²: Ta(NMe₂)₅ binds at O–H and loses NMe₂ as HNMe₂", "equation": "O–H* + Ta(NMe₂)₅ → O–Ta(NMe₂)₄* + HNMe₂", "notation": "A star marks what is bound to the surface. NMe₂ is dimethylamido.", "molecules": ["Ta(NMe₂)₅, pentakis(dimethylamido)tantalum (PDMAT)", "HNMe₂, dimethylamine"], "structure_from": "r²SCAN+rVV10 in our DFT code relaxed it, after a search with a learned potential. In that functional the step's energy is -1.73 eV, where a negative one is downhill. That doesn't show that the step occurs, and the product may have lower forms.", "series": ["Core levels after a step on several surfaces: Ta(NMe₂)₅ binds at X–H and loses NMe₂ as HNMe₂, changing the surface", "Core levels after a step on hydroxylated monoclinic HfO₂(001), with 7.6 bridging OH per nm²: Ta(NMe₂)₅ loses one NMe₂ after another, the first as it arrives from the gas, changing the number of ligands already lost"], "slab": "The slab was cut from the bulk crystal, with 4 trilayers, of which the lowest is held. Water was split on it, at places that were sought with the learned potential PET-MAD and ranked in r²SCAN+rVV10. Its back has the same ending, which is held too. Here its cell has 72 O, 32 Hf, 39 H, Ta, 8 C and 4 N in all, on 1.06 nm², which makes 0.95 of the added species per nm².", "definition": "A binding energy is the energy that takes one electron out of that atom's core shell, with the other electrons relaxed and the nuclei held, as in the main line of an X-ray photoelectron spectrum (XPS). It counts from the clean face's vacuum level, with the substrate's own lines held where they are on the clean face, as spectra are aligned in practice. A measured spectrum counts from the sample's Fermi level, and so lies several eV lower, so it's the distances between the lines here, the substrate's included, that compare with one. A shift is this line less the other, so that a positive one is a higher binding energy. Its initial-state part is the change in the depth of the shell's Kohn–Sham level without a hole, and its final-state part is the rest, which is negative where the hole is better screened. Satellites, multiplets and vibrations are left out.", "method": "Plane-wave PAW DFT in VASP 6.6.1, in r²SCAN, HSE06 and PBEsol, all on that one structure, with a cutoff of 450 eV, real-space projectors, Gaussian smearing of 0.05 eV, the Γ point, and the Coulomb kernel cut off across the vacuum. The PAW files are O, Hf_sv_GW, H, Ta_pv, C and N_GW. Each energy is the difference of two self-consistent total energies, with and without the hole (ΔSCF). The hole is spherical and has no spin, and the rest of the core is frozen. The runs have no spin. The electron leaves the slab. Our own classical correction turns the thin slab, with a hole in every cell, into a thick solid with one hole. It treats the hole as a charge in a layered dielectric (after Komsa and Pasquarello, Phys. Rev. Lett. 110, 095505, 2013), whose permittivity is the slab's own answer to a field in r²SCAN. With a hole the bands' fillings are held, with few or no empty bands, so VASP's warnings of too few bands and of their order are expected. The energy is minimised until a step gains under 3 meV, or for at most 16 steps (twice, if those still gain over 30), in PBEsol from the ground state's orbitals, and then in each other functional from the last one's. That aims at the state which grows out of the ground state, though where the hole pulls an empty level down, electrons can drift into it. Charges are Bader's, from critic2, and count the hole's own. They're only a rough guide to a shift, since a hole makes its atom's basin swell, and the border between two atoms of one element moves easily. So a species' gain of Bader electrons overstates what the hole draws from the slab, most of all where its atom is bonded to the surface. A bond here is a distance within about 0.4 Å of the sum of two covalent radii.", "scale": "The calculation gives only differences, so each functional is made to match one measured line of each element, which no shift depends on: Ta 4f7/2 at 21.6 eV from the Fermi level in tantalum (as given by the X-Ray Data Booklet), with HSE06 made to match r²SCAN on TaCl5 gas instead; N 1s at 405.52 eV in NH3 gas (as given by Jana and Herbert, 2023); C 1s at 290.84 eV in CH4 gas (as given by Wang and Chong, 2025); O 1s at 539.9 eV in H2O gas (as given by Ozaki et al., 2016); Hf 4f7/2 at 14.2 eV from the Fermi level in hafnium (as given by the X-Ray Data Booklet), with HSE06 made to match r²SCAN on HfCl4 gas instead. ", "known_errors": "Our lab check was on OH, water and small molecules on oxides, half of them on TiO₂. r²SCAN missed 14 measured shifts between two lines of one element in one sample by 0.30 eV on average, or 11% of their mean size (HSE06 by 0.31 eV and PBEsol by 0.29 eV), and by 1.1 at most, and had the right sign in 14 of the 14 of 0.2 eV or more. It missed 4 distances between lines of unlike elements by 0.34 eV on average, or 0.16% (HSE06 by 0.26 eV and PBEsol by 0.53 eV), and by 0.5 at most. That met our own marks. It had no case like this one, with such a species on this sort of substrate, so these values' errors may be larger. A transition metal's own line in a compound is less sure: r²SCAN missed 6 measured shifts of Ti, Cr, Fe and Co between gases by 0.45 eV on average, or 18% (HSE06 by 0.30 eV). The scale of Ta and Hf is set in a metallic crystal, and carries over to other materials less well. On such scales r²SCAN's binding energies of gases were off from measurements by -0.1 to +0.1 eV for Sn, -1.2 to -0.3 eV for Ti, -1.1 to -0.3 eV for Cr, +0.3 to +0.4 eV for Fe and +0.2 to +0.9 eV for Co (at most 0.3%), and no other element was tested. A distance between such a line and another element's has that error too, and shifts between like compounds should be surer. On the molecules by which we chose the PAW files, r²SCAN's shifts differed on average from those of all-electron PySCF, whose whole core relaxes, by 0.19 eV for Ta (6%; 3 molecules; 0.07 eV in the final-state part alone), 0.04 eV for N (1%; 8 molecules; 0.02 eV in the final-state part alone), 0.05 eV for C (1%; 10 molecules; 0.03 eV in the final-state part alone), 0.03 eV for O (2%; 8 molecules; 0.05 eV in the final-state part alone) and 0.04 eV for Hf (2%; 3 molecules; 0.25 eV in the final-state part alone). In tests on a few insulators and semiconductors, a line moved by 0.03 eV on average and 0.16 at most with the holes twice as far apart, at the same coverage (21 holes, in PBEsol); by 0.03 eV on average and 0.10 at most with a thicker slab (9 holes, in PBEsol); by 0.01 eV on average and 0.08 at most with a finer k-mesh (15 holes, in PBEsol); by 0.03 eV on average and 0.13 at most with a cutoff of 600 eV and exact projectors (9 holes, in r²SCAN). Between our thin slabs of one compound, the distance of the substrate's own lines from each other varies by up to about 0.4 eV (0.7 in SrTiO₃). No shift of a surface species from a free molecule was checked against measurements, and such a one also has the error of the face's vacuum level. The lines are for this coverage, and include the field of the species in the other cells. In three PBEsol tests outside metals, a quarter of the coverage moved a line by 0.14 to 0.37 eV, or 14 to 27% of the species' change to the vacuum level. A line also depends on its structure: bonds 0.02 Å shorter moved one molecule's Hf 4f by 0.22 eV.", "substrate": {"about": "Its own lines are of a hole on one atom near the clean slab's middle, which is only 5 Å under its outermost atoms, moved by their initial-state shifts to the mean of that element's atoms there.", "binding_energy_eV": {"Hf 4f7/2": {"r²SCAN": 21.39, "HSE06": 21.39, "PBEsol": 21.0}, "O 1s": {"r²SCAN": 535.3, "HSE06": 535.31, "PBEsol": 535.4}}, "standard_deviation_of_those_atoms'_levels_in_r²SCAN_eV": {"Hf": 0.03, "O": 0.16}, "electronic_permittivity_in_the_slab's_middle_in_r²SCAN": 4.3, "change_of_the_vacuum_level_from_the_clean_face's_in_r²SCAN_eV": -0.75}, "lines": [{"line": "Ta 4f7/2", "atom": "Ta1", "which_is": "Ta in C8H24N4Ta, bonded to 4 N, and to 3 O of the surface", "atoms_like_it_with_itself": 1, "bond_lengths_ang": {"N": [2.03, 2.05, 2.24, 2.36], "surface O": [2.05, 2.07, 2.37]}, "height_over_the_clean_face's_outermost_heavy_atom_ang": 1.2, "binding_energy_eV": {"r²SCAN": 30.44, "HSE06": 30.48, "PBEsol": 29.89}, "shifts": [{"from": "free Ta(NMe2)5's Ta bonded to 5 N", "eV": {"r²SCAN": 1.06, "HSE06": 1.14, "PBEsol": 1.0}, "initial-state_part_in_r²SCAN_eV": 2.05, "final-state_part_in_r²SCAN_eV": -0.99}], "in_r²SCAN": {"bader_charge_without_and_with_the_hole_e": [2.71, 2.43], "species'_gain_of_bader_electrons_with_the_hole": 0.39, "correction_for_the_hole's_images_already_included_eV": 3.5}}, {"line": "N 1s", "atom": "N2", "which_is": "N in C8H24N4Ta, bonded to 2 C and Ta, and to Hf of the surface", "atoms_like_it_with_itself": 2, "bond_lengths_ang": {"C": [1.46, 1.47], "Ta": [2.36], "surface Hf": [2.32]}, "height_over_the_clean_face's_outermost_heavy_atom_ang": 1.2, "binding_energy_eV": {"r²SCAN": 402.82, "HSE06": 402.9, "PBEsol": 402.99}, "shifts": [{"from": "free Ta(NMe2)5's N bonded to 2 C and Ta (the mean of 5 such atoms, at 402.88 eV in r²SCAN, which lie from 402.74 to 403.32)", "eV": {"r²SCAN": -0.07, "HSE06": -0.04, "PBEsol": -0.06}, "initial-state_part_in_r²SCAN_eV": 1.01, "final-state_part_in_r²SCAN_eV": -1.08}], "in_r²SCAN": {"bader_charge_without_and_with_the_hole_e": [-1.24, -1.19], "species'_gain_of_bader_electrons_with_the_hole": 0.22, "range_of_the_like_atoms'_initial-state_shifts_from_this_one_eV": [0.0, 0.21], "correction_for_the_hole's_images_already_included_eV": 3.43}}, {"line": "C 1s", "atom": "C3", "which_is": "C in C8H24N4Ta, bonded to 3 H and N", "atoms_like_it_with_itself": 8, "bond_lengths_ang": {"H": [1.09, 1.1, 1.1], "N": [1.45]}, "height_over_the_clean_face's_outermost_heavy_atom_ang": 4.4, "binding_energy_eV": {"r²SCAN": 290.48, "HSE06": 290.52, "PBEsol": 290.45}, "shifts": [{"from": "free Ta(NMe2)5's C bonded to 3 H and N", "eV": {"r²SCAN": -0.19, "HSE06": -0.17, "PBEsol": -0.2}, "initial-state_part_in_r²SCAN_eV": 0.69, "final-state_part_in_r²SCAN_eV": -0.88}], "in_r²SCAN": {"bader_charge_without_and_with_the_hole_e": [0.41, -0.74], "species'_gain_of_bader_electrons_with_the_hole": 0.22, "range_of_the_like_atoms'_initial-state_shifts_from_this_one_eV": [-0.12, 0.23], "correction_for_the_hole's_images_already_included_eV": 3.84}}, {"line": "N 1s", "atom": "N4", "which_is": "N in C8H24N4Ta, bonded to 2 C and Ta", "atoms_like_it_with_itself": 2, "bond_lengths_ang": {"C": [1.45, 1.46], "Ta": [2.05]}, "height_over_the_clean_face's_outermost_heavy_atom_ang": 3.2, "binding_energy_eV": {"r²SCAN": 402.81, "HSE06": 402.86, "PBEsol": 402.98}, "shifts": [{"from": "free Ta(NMe2)5's N bonded to 2 C and Ta (the mean of 5 such atoms, at 402.88 eV in r²SCAN, which lie from 402.74 to 403.32)", "eV": {"r²SCAN": -0.07, "HSE06": -0.08, "PBEsol": -0.07}, "initial-state_part_in_r²SCAN_eV": 0.88, "final-state_part_in_r²SCAN_eV": -0.95}], "in_r²SCAN": {"bader_charge_without_and_with_the_hole_e": [-1.24, -1.18], "species'_gain_of_bader_electrons_with_the_hole": 0.25, "range_of_the_like_atoms'_initial-state_shifts_from_this_one_eV": [0.0, 0.08], "correction_for_the_hole's_images_already_included_eV": 3.65}}, {"line": "O 1s", "atom": "O5", "which_is": "surface O bonded to H and 2 Hf, and to Ta of the species", "atoms_like_it_with_itself": 1, "bond_lengths_ang": {"H": [0.97], "Hf": [2.21, 2.25], "species Ta": [2.37]}, "hydrogen_bonds": ["donated to O, 1.95 Å from the H"], "height_over_the_clean_face's_outermost_heavy_atom_ang": -0.5, "binding_energy_eV": {"r²SCAN": 536.75, "HSE06": 536.78, "PBEsol": 536.72}, "shifts": [{"from": "the substrate's own line", "eV": {"r²SCAN": 1.44, "HSE06": 1.47, "PBEsol": 1.32}, "initial-state_part_in_r²SCAN_eV": 0.78, "final-state_part_in_r²SCAN_eV": 0.66}], "in_r²SCAN": {"bader_charge_without_and_with_the_hole_e": [-1.35, -0.86], "correction_for_the_hole's_images_already_included_eV": 3.29}}, {"line": "Hf 4f7/2", "atom": "Hf6", "which_is": "surface Hf bonded to 6 O, and to N of the species", "atoms_like_it_with_itself": 2, "bond_lengths_ang": {"O": [2.06, 2.09, 2.11, 2.11, 2.16, 2.25], "species N": [2.32]}, "height_over_the_clean_face's_outermost_heavy_atom_ang": -1.1, "binding_energy_eV": {"r²SCAN": 21.17, "HSE06": 21.18, "PBEsol": 20.79}, "shifts": [{"from": "the substrate's own line", "eV": {"r²SCAN": -0.22, "HSE06": -0.21, "PBEsol": -0.22}, "initial-state_part_in_r²SCAN_eV": -0.21, "final-state_part_in_r²SCAN_eV": -0.01}], "in_r²SCAN": {"bader_charge_without_and_with_the_hole_e": [2.61, 2.73], "range_of_the_like_atoms'_initial-state_shifts_from_this_one_eV": [0.0, 0.13], "correction_for_the_hole's_images_already_included_eV": 3.26}}, {"line": "O 1s", "atom": "O7", "which_is": "surface O bonded to 2 Hf, and to Ta of the species", "atoms_like_it_with_itself": 1, "bond_lengths_ang": {"Hf": [2.06, 2.06], "species Ta": [2.05]}, "height_over_the_clean_face's_outermost_heavy_atom_ang": -0.1, "binding_energy_eV": {"r²SCAN": 534.76, "HSE06": 534.8, "PBEsol": 534.9}, "shifts": [{"from": "the substrate's own line", "eV": {"r²SCAN": -0.54, "HSE06": -0.51, "PBEsol": -0.5}, "initial-state_part_in_r²SCAN_eV": -0.51, "final-state_part_in_r²SCAN_eV": -0.03}], "in_r²SCAN": {"bader_charge_without_and_with_the_hole_e": [-1.24, -0.77], "correction_for_the_hole's_images_already_included_eV": 3.32}}, {"line": "O 1s", "atom": "O8", "which_is": "surface O bonded to 2 Hf, and to Ta of the species", "atoms_like_it_with_itself": 1, "bond_lengths_ang": {"Hf": [2.09, 2.16], "species Ta": [2.07]}, "height_over_the_clean_face's_outermost_heavy_atom_ang": -0.2, "binding_energy_eV": {"r²SCAN": 535.04, "HSE06": 535.07, "PBEsol": 535.15}, "shifts": [{"from": "the substrate's own line", "eV": {"r²SCAN": -0.26, "HSE06": -0.24, "PBEsol": -0.26}, "initial-state_part_in_r²SCAN_eV": -0.15, "final-state_part_in_r²SCAN_eV": -0.11}], "in_r²SCAN": {"bader_charge_without_and_with_the_hole_e": [-1.28, -0.79], "correction_for_the_hole's_images_already_included_eV": 3.32}}], "agreement_of_the_functionals": {"shifts_whose_sign_they_agree_on": 6, "shifts_whose_sign_they_disagree_on": 0, "other_shifts_within_0.1_eV_of_zero_in_one_or_more": 2, "their_mean_span": "0.05 eV, or 11% of the shifts' mean size"}, "clean_face's_top_atoms'_binding_energies_in_r²SCAN_eV": ["O bonded to H and 2 Hf, 0.0 Å deep: 536.45", "Hf bonded to 6 O, 1.2 Å deep: 21.38", "Hf bonded to 7 O, 1.5 Å deep: 21.54", "O bonded to 2 Hf, 0.3 Å deep: 534.67", "O bonded to 3 Hf, 1.7 Å deep: 535.20", "O bonded to 4 Hf, 2.8 Å deep: 535.68", "O bonded to H and 2 Hf, 0.7 Å deep: 536.60"], "structure": {"about": "In Å, with z along the outward normal. The atoms with lines are numbered, and the rest of the species and the slab's nearest atoms follow.", "cell_ang": [[10.179, 0.0, 0.0], [0.0, 10.368, 0.0], [0.0, 0.0, 26.0]], "atoms": ["Ta1 0.00 0.00 0.00", "N2 2.28 0.59 -0.02", "C3 -0.36 -0.15 3.13", "N4 0.10 0.58 1.96", "O5 -1.34 -0.83 -1.77", "Hf6 2.05 0.46 -2.32", "O7 1.09 -1.09 -1.35", "O8 0.34 1.45 -1.44", "C 2.85 1.86 0.46", "C 3.09 -0.46 0.60", "H 3.06 1.82 1.54", "H 2.18 2.69 0.31", "H 3.81 2.05 -0.03", "H 2.86 -1.44 0.18", "H 2.94 -0.48 1.69", "H 4.16 -0.25 0.43", "C -1.95 2.37 0.39", "N -2.02 0.97 -0.02", "C -2.88 0.36 1.02", "H -1.44 3.00 -0.34", "H -1.45 2.49 1.35", "H -2.97 2.75 0.56", "H -2.54 0.67 2.02", "H -2.86 -0.72 0.99", "H -3.91 0.72 0.89", "C -1.62 -2.78 0.54", "N -0.56 -1.81 0.72", "C 0.54 -2.49 1.40", "H -2.47 -2.41 -0.03", "H -2.02 -3.10 1.52", "H -1.24 -3.69 0.05", "H 1.01 -3.22 0.73", "H 1.29 -1.78 1.74", "H 0.17 -3.01 2.29", "C 0.60 1.86 2.43", "H -0.91 -1.04 2.85", "H 0.48 -0.44 3.77", "H -1.02 0.48 3.75", "H -0.15 2.34 3.08", "H 1.51 1.76 3.04", "H 0.80 2.55 1.62", "H -2.00 -1.46 -1.44", "H -3.28 3.48 -0.85", "H 2.03 3.42 -1.18", "H -4.30 -1.07 -0.37", "Hf 0.08 -2.21 -2.75", "Hf -0.05 3.04 -2.74", "O 3.93 -0.46 -2.18", "O 1.58 -0.96 -3.81", "O 3.21 2.13 -2.88", "H -0.53 5.36 -1.61", "O 0.99 1.56 -3.98", "Hf -3.02 0.59 -2.25", "O 1.29 4.01 -1.33", "O -3.91 -1.12 -1.25", "H 4.51 0.23 -1.79", "O -1.18 4.68 -1.92", "O -4.55 1.55 -1.49", "O 0.69 -3.75 -1.57", "O -3.86 4.11 -1.30", "O -1.74 -3.19 -2.99", "O -1.83 2.06 -2.97", "O -4.43 -3.67 -1.56", "O -0.79 -1.38 -4.57", "O -3.54 -0.92 -3.71"]}, "run_times": ["the ground state of a slab in VASP, in PBEsol and then r²SCAN and then HSE06, with its answer to a field (156 atoms): 2,192 s on 16 vCPUs (Intel Xeon).", "a core hole of a slab in VASP, in PBEsol and then r²SCAN and then HSE06, 8 runs (156 atoms): 1,390 to 2,015 s each on 16 vCPUs (AMD EPYC, Intel Xeon)."]}